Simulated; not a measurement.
{"formula": "Ce3Cu4Sn4", "space_group": "Immm", "property": "a calculation that gave no result", "of": {"calculation": "small strains"}, "method": {"name": "small strains, for the crystal as relaxed in r²SCAN", "program": "The DFT code for the ground state"}, "notes": ["The remaining notes are on the crystal's structure and ground state.", "r²SCAN leaves the 4f electron of trivalent Ce at the Fermi level, which can make an insulator a metal. A partly filled 4f shell has several states in r²SCAN, and a calculation can end in one that is up to 0.1 eV per atom above the lowest.", "r²SCAN can give a metal moments that are too large, or that the real one lacks, and can choose the wrong order."], "caution": "The crystal's structure or ground state is in some doubt; see the notes after the results.", "structure": {"cell": {"a": 4.618, "b": 6.99, "c": 15.083}, "sites": [["Ce", "2a", 0, 0, 0], ["Ce", "4j", 0.5, 0, 0.3651], ["Cu", "8l", 0, 0.3191, 0.3333], ["Sn", "4h", 0, 0.1998, 0.5], ["Sn", "4i", 0, 0, 0.2166]], "relaxed_in": "r²SCAN", "starting_structure": "a calculated one from the Materials Project"}, "ground_state": {"method": "r²SCAN", "program": "dft", "energy_above_hull_meV_per_atom": 0, "magnetic_order": "antiferromagnetic", "kind_of_order_is_decided_in_this_method": false}, "notes_on_the_results": {"notes": ["A strained cell's electrons did not reach self-consistency.", "The remaining notes are on the crystal's structure and ground state.", "The magnetic order is undecided, since the lowest states are too close to rank with confidence.", "In its magnetic order, a distortion shifts atoms by up to 0.01 Å, which is averaged out in the structure that is given."]}, "run_times": {"this_calculation": ["r²SCAN relaxation in a fixed cell for the elastic constants, with its SCF unconverged, 5 runs (22 atoms, 6×6×6 k-mesh, spin-polarised): 12 to 23 min each on 16 vCPUs (AMD EPYC), summing to 84 min.", "r²SCAN relaxation in a fixed cell for the elastic constants (22 atoms, 6×6×6 k-mesh, spin-polarised, 6 steps): 53 min on 16 vCPUs (AMD EPYC).", "Together these used 36 vCPU-hours."]}}